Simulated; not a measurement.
{"formula": "CsNbO(SO4)2", "space_group": "Pnma", "property": "band gap under pressure", "method": {"name": "r²SCAN, from cells of slightly less and more volume with the shape and atoms relaxed, at 0 K", "program": "dft", "known_error": "In our tests of r²SCAN on nine mostly stiff crystals without moments, the gap's dE/d ln V was on average 1.0 eV from the measured one and its dE/dP 7 meV per GPa, though a soft crystal's error per GPa can be many times that."}, "notes": ["The remaining notes are on the crystal's structure and ground state.", "In a wide-gap oxide of Ti, V, Nb, Ta, Mo or W, the gap in r²SCAN is typically 0 to 15% below the measured edge of absorption, by our tests."], "caution": "Some of these results are doubtful; see the notes after them.", "structure": {"cell": {"a": 17.823, "b": 5.216, "c": 8.932}, "sites": [["Cs", "4c", 0.072, 0.25, 0.1535], ["Nb", "4c", 0.3151, 0.25, 0.0597], ["S", "4c", 0.0682, 0.25, 0.6267], ["S", "4c", 0.2979, 0.25, 0.4539], ["O", "4c", 0.0153, 0.25, 0.7485], ["O", "4c", 0.0394, 0.25, 0.477], ["O", "4c", 0.2649, 0.25, 0.3041], ["O", "4c", 0.3471, 0.25, 0.8809], ["O", "4c", 0.3785, 0.25, 0.4598], ["O", "8d", 0.1211, 0.0227, 0.6496], ["O", "8d", 0.2311, 0.5198, 0.0384]], "relaxed_in": "r²SCAN", "starting_structure": "a calculated one from the Materials Project"}, "values": {"gap_slope_with_pressure_meV_per_GPa": -2.5, "gap_slope_with_log_volume_eV": 0.04, "least_direct_gap_slope_with_log_volume_eV": 0.05, "hydrostatic_bulk_modulus_GPa": 17.4}, "ground_state": {"method": "r²SCAN", "program": "dft", "energy_above_hull_meV_per_atom": 0, "band_gap_eV": 3.4, "magnetic_order": "none"}, "notes_on_the_results": {"notes": ["With 2% less and more volume (steps of 0.02 in ln V), and the shape and atoms relaxed, the pressure changes by +0.42 and −0.28 GPa, which is a bulk modulus of 17.4 GPa. Each 1% of volume changes a by 0.73%, b by 0.00% and c by 0.27%.", "The r²SCAN gap changes by 0 meV when squeezed and by +2 meV when stretched, so dE/d ln V is 0.04 eV and dE/dP is −2.5 meV per GPa. The two sides differ, so that slope is rough.", "The gap stays direct, so the least direct gap has nearly the same slope.", "Its elastic constants didn't settle whether the structure is mechanically stable, and these results are for it with its symmetry kept.", "A slope of under 1 eV in the volume is within the method's error, so even its sign is unsure."]}, "run_times": {"this_property": ["r²SCAN relaxation in a fixed cell, 8 runs (52 atoms, 60 k-points): from 22 s (2 steps) to 3.3 min (9 steps) on 16 vCPUs, summing to 9.3 min.", "r²SCAN single point with band energies, 3 runs (52 atoms, 12 k-points, bands at 26 k-points): 16 to 20 s each on 16 vCPUs (AMD EPYC), summing to 53 s.", "Together these used 2.7 vCPU-hours."]}}